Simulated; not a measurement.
{"formula": "YZrRu6B4", "space_group": "Pmmm", "property": "Bader charges", "method": {"name": "r²SCAN, with Bader's analysis of the density", "program": "our DFT code", "known_error": "In our tests on over 100 crystals, our DFT code's and VASP's mean charges of an element differed by 0.01 e in the median, and by about 0.3 e at most, in perchlorates, where our DFT code's match a calculation with all the electrons."}, "notes": ["Sites are numbered by element in the order of the structure's list, and are given only where an element's atoms differ by 0.05 e or more.", "A Bader charge is not an oxidation state: in a salt it's usually smaller, and in an alloy it also counts how the atoms share the space.", "Our own script averages the atoms' charges, and gives any maximum of the density on a bond between two like atoms of a non-metal or metalloid to those atoms.", "Electrons between the atoms, as in an electride, count as an atom's unless the density has a maximum there."], "caution": "The crystal's structure or ground state is in some doubt; see the notes after the results.", "values": {"mean_charges_e": {"Y": 1.68, "Zr": 1.64, "Ru": -0.37, "B": -0.28}, "charges_of_unlike_sites_e": {"Ru1": -0.32, "Ru2": -0.39, "Ru3": -0.38}, "mean_basin_volumes_Å3": {"Y": 14.2, "Zr": 13.7, "Ru": 15.8, "B": 7.8}}, "structure": {"cell": {"a": 2.998, "b": 5.459, "c": 9.403}, "sites": [["Y", "1a", 0, 0, 0], ["Zr", "1g", 0, 0.5, 0.5], ["Ru", "1d", 0.5, 0, 0.5], ["Ru", "1f", 0.5, 0.5, 0], ["Ru", "4v", 0.5, 0.258, 0.2584], ["B", "2q", 0, 0, 0.3311], ["B", "2r", 0, 0.5, 0.1657]], "relaxed_in": "r²SCAN", "starting_structure": "a calculated one, made by putting other elements into a structure from the Materials Project or the Crystallography Open Database and relaxing it with the learned potential PET-OMat"}, "ground_state": {"method": "r²SCAN", "program": "our DFT code", "energy_above_hull_meV_per_atom": 31, "magnetic_order": "ferromagnetic"}, "notes_on_the_results": {"notes": ["The remaining notes are on the crystal's structure and ground state.", "DFT often gives a metal weak moments that the real one lacks, so this one's may not be real."]}, "run_times": {"this_property": ["Our DFT code, r²SCAN single point with Bader charges (12 atoms, 560 k-points, spin-polarised): 46 s on 16 vCPUs (AMD EPYC)."]}}